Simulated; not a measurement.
{"formula": "Al7S10", "space_group": "R32", "property": "Seebeck coefficient against doping and temperature", "of": {"carriers": "holes"}, "method": {"name": "Boltzmann equation at a constant relaxation time, on r²SCAN's bands with spin–orbit coupling", "program": "The DFT code and BoltzTraP2 26.3.1", "known_error": "In our only tests with gaps over 1 eV in r²SCAN, on three oxides and TiCoSb, whose gaps reach 2.2 eV, it fell short of all 14 measured coefficients, typically by a third. Our checks add no k-points between the lines that a note describes, so a value can occasionally be off by several times what they show, above all where many bands cross near an edge, as in a supercell."}, "notes": ["Each mass is that of one parabolic band with as many holes and the same conductivity or Seebeck coefficient.", "While one sign of carrier conducts, the coefficient depends on how the relaxation time changes with energy, and not on its length. The second set of values has scattering in proportion to the density of states, which in doped crystals missed measurements by more, nearly always falling short, and sometimes had the wrong sign.", "The highest power factor is sought among the dopings of 10¹⁷ to 10²¹ per cm³ that give the coefficient the carriers' own sign, and leave the Fermi level within 0.5 eV of the gap.", "Doping only moves the Fermi level in the static crystal's bands, which is crude at 10²¹ per cm³. Phonon drag and polarons are left out, and whether the crystal can be so doped or so heated isn't calculated.", "The remaining notes are on the crystal's structure and ground state.", "The gap in r²SCAN is typically 20 to 30% too narrow, by our tests."], "caution": "Some of these results are doubtful; see the notes after them.", "structure": {"cell": {"a": 12.859, "c": 16.184}, "sites": [["Al", "6c", 0, 0, 0.0795], ["Al", "18f", 0.0087, 0.5931, 0.7491], ["Al", "18f", 0.0771, 0.8832, 0.273], ["S", "6c", 0, 0, 0.3213], ["S", "9d", 0.4255, 0, 0], ["S", "9e", 0.8112, 0, 0.5], ["S", "18f", 0.0325, 0.5694, 0.387], ["S", "18f", 0.0694, 0.1884, 0.135]], "relaxed_in": "r²SCAN", "starting_structure": "a guess, made by putting other elements into another crystal's structure, and relaxing or resizing it with learned potentials"}, "values": {"net_doping_per_cm3": [1e+18, 1e+19, 1e+20, 1e+21], "seebeck_coefficient_microvolt_per_K": {"300 K": [701, 502, 302, 91], "600 K": [745, 547, 348, 150], "900 K": [773, 574, 376, 176]}, "seebeck_coefficient_with_scattering_by_density_of_states_microvolt_per_K": {"300 K": [716, 517, 318, 113], "600 K": [780, 582, 384, 190], "900 K": [809, 610, 412, 211]}, "seebeck_coefficient_by_axis_microvolt_per_K": {"a": {"300 K": [695, 496, 296, 74], "600 K": [706, 507, 307, 86], "900 K": [717, 518, 318, 105]}, "c": {"300 K": [702, 503, 303, 94], "600 K": [750, 552, 354, 157], "900 K": [778, 580, 381, 182]}}, "conductivity_over_relaxation_time_1e18_per_ohm_m_s": {"300 K": [0.0064, 0.064, 0.63, 5.4], "600 K": [0.0052, 0.052, 0.52, 4.7], "900 K": [0.0047, 0.047, 0.47, 4.5]}, "conductivity_over_relaxation_time_by_axis_1e18_per_ohm_m_s": {"a": {"300 K": [0.0013, 0.013, 0.13, 1.1], "600 K": [0.00092, 0.0091, 0.09, 0.7], "900 K": [0.00066, 0.0066, 0.065, 0.51]}, "c": {"300 K": [0.017, 0.17, 1.6, 14], "600 K": [0.014, 0.14, 1.4, 13], "900 K": [0.013, 0.13, 1.3, 12]}}, "fermi_level_below_the_valence_band_top_eV": {"300 K": [-0.17, -0.11, -0.05, 0.04], "600 K": [-0.37, -0.25, -0.13, 0.02], "900 K": [-0.57, -0.4, -0.21, -0.01]}, "conductivity_mass_in_electron_masses": {"300 K": [4.4, 4.4, 4.5, 5.2], "600 K": [5.4, 5.4, 5.5, 6.0], "900 K": [5.9, 5.9, 6.0, 6.3]}, "seebeck_mass_in_electron_masses": {"300 K": [5.0, 5.0, 4.8, 3.2], "600 K": [3.5, 3.5, 3.5, 3.0], "900 K": [2.9, 2.9, 2.9, 2.6]}, "highest_power_factor_over_relaxation_time_1e10_W_per_m_K2_s": {"300 K": 7.8, "600 K": 11, "900 K": 14}, "doping_at_that_power_factor_per_cm3": {"300 K": 3e+20, "600 K": 7e+20, "900 K": 9e+20}, "seebeck_coefficient_at_that_power_factor_microvolt_per_K": {"300 K": 193, "600 K": 185, "900 K": 183}, "gap_of_these_bands_eV": 3.09}, "ground_state": {"method": "r²SCAN", "program": "dft", "energy_above_hull_meV_per_atom": 10, "magnetic_order": "none"}, "notes_on_the_results": {"notes": ["The bands have a gap of 3.09 eV, against a gap of 3.09 eV without spin–orbit coupling.", "Within 0.3 eV of their top, the valence bands have maxima at the zone-boundary point k = (0, 0.5, 1) (one valley). Here k is in the reciprocal axes of the conventional cell. Valleys with a barrier of under 15 meV between them count as one. Where two bands cross, the interpolation can make the crossing look like a valley.", "The sums count the calculated bands' states within 1.2 eV of the band edges, with BoltzTraP2's limit on the Fermi function's argument (fd._FD_XMAX) set to 60. For the second set, our script finds the mean squared velocity at each energy in bins of 0.005 meV, on up to eight randomly shifted k-meshes.", "BoltzTraP2 interpolated the bands from 321 k-points that symmetry leaves distinct, and misses further points near the edges by about 1 meV. The crystal's lattice planes lie up to 9.2 Å apart, so each k-point near a band edge was put on a line of 12 across the zone, at right angles to those planes. As a check, the sums were repeated with lines of half as many, with other random shifts. That changes the given tables of Seebeck coefficients and conductivities by 2% or less, with a coefficient's size taken as at least 86 μV/K and at most 500.", "The values without an axis are for grains of all orientations side by side. It can conduct under 5% as well in the plane of a and b as it does at best, so the coefficient there is of little use."]}, "run_times": {"this_property": ["r²SCAN+SOC single point with band energies, 3 runs (34 atoms, 3×3×3 k-mesh): from 69 s (bands at 12 k-points) to 4.1 min (bands at 69 k-points) on 16 vCPUs (Intel Xeon), summing to 8.8 min.", "r²SCAN+SOC single point with band energies (34 atoms, 3×3×3 k-mesh, bands at 198 k-points): 14 min on 16 vCPUs (Intel Xeon).", "BoltzTraP2, band interpolation and Boltzmann transport, 2 runs (34 atoms, 34 bands): 22 s (321 irreducible k-points) and 22 s (251 irreducible k-points) on 4 vCPUs (AMD EPYC).", "BoltzTraP2, band interpolation and search for valleys (34 atoms, 34 bands, 129 irreducible k-points): 2 s on 4 vCPUs (AMD EPYC).", "Together these used 6.1 vCPU-hours."]}}